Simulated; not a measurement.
{"formula": "FeWN2", "space_group": "P6_3/mmc", "property": "plasma frequency and Fermi velocity", "method": {"name": "r²SCAN", "program": "The DFT code and BoltzTraP2 26.3.1", "known_error": "In our tests on 28 metals, its plasma frequencies missed the measured ones by 13% in the median and were mostly too high, most of all in the magnets Fe and FeSn, at 1.7 and 2.6 times the measured."}, "notes": ["BoltzTraP2 interpolated the bands from 4002 irreducible k-points. The sums over the Fermi surface are at 300 K, without spin–orbit coupling, averaged over magnetic domains. The plasma frequency is Drude's, unscreened. All electrons are taken to have one mean free path λ, which isn't calculated. Correlations that make electrons heavier are left out.", "These are the figures of the magnetic order that is given, and can change much with that order.", "The remaining notes are on the crystal's structure and ground state.", "r²SCAN can give a metal moments that are too large, or that the real one lacks, and can choose the wrong order."], "caution": "The crystal's structure or ground state is in some doubt; see the notes after the results.", "structure": {"cell": {"a": 2.871, "c": 11.015}, "sites": [["Fe", "2a", 0, 0, 0], ["W", "2b", 0, 0, 0.25], ["N", "4f", "1/3", "2/3", 0.1315]], "relaxed_in": "r²SCAN", "starting_structure": "a calculated one from the Materials Project"}, "values": {"plasma_frequency_eV": 2.18, "rms_fermi_velocity_1e5_m_per_s": 3.17, "resistivity_times_mean_free_path_1e-16_ohm_m2": 35.2, "lowest_plasma_frequency_eV": 0.58, "highest_plasma_frequency_eV": 2.63, "resistivity_times_mean_free_path_along_best_axis_1e-16_ohm_m2": 24.1, "resistivity_times_mean_free_path_along_worst_axis_1e-16_ohm_m2": 467}, "ground_state": {"method": "r²SCAN", "program": "dft", "energy_above_hull_meV_per_atom": 0, "magnetic_order": "antiferromagnetic"}, "notes_on_the_results": {"notes": ["The plasma frequency is 2.63 eV in the ab plane and 0.58 along c, with a root mean square of 2.18. On their own k-mesh, these sums have 0.18 states per eV and atom at the Fermi level.", "The resistivity times λ is 24.1 × 10⁻¹⁶ Ω m² in the ab plane and 467 along c, with a harmonic mean of 35.2.", "The remaining notes are on the crystal's structure and ground state.", "In its magnetic order, a distortion strains the crystal by up to 0.2%, which is averaged out in the structure that is given.", "The ground state's bands, in r²SCAN, touch or overlap only slightly, and that functional can close a real gap.", "The search for the ground state has two passes, and its times and messages cover both. That descent is used where it ends clearly lower. The competing phases had no such descent, so a magnetic one may have a lower state too, which would raise the crystal against it.", "The filling of the orbitals can lower the symmetry, and so split sites and k-points that would be equivalent. The space group, polarity and names of k-points here are those of the structure with any slight distortion averaged out. To within 0.01 Å, the relaxed atoms themselves have the space group C2/c."]}, "run_times": {"this_property": ["r²SCAN single point with band energies, 9 runs (8 atoms, 1,200 k-points, spin-polarised): from 2.2 min (bands at 649 k-points) to 6.9 min (bands at 1,000 k-points) on 4 vCPUs (Intel Xeon), summing to 36 min.", "BoltzTraP2, band interpolation and Boltzmann transport, 2 runs (8 atoms, 6 bands): 6 s (516 irreducible k-points) and 12 s (1,298 irreducible k-points) on 4 vCPUs (AMD EPYC).", "BoltzTraP2, band interpolation and Boltzmann transport (8 atoms, 6 bands, 4,002 irreducible k-points): 41 s on 32 vCPUs (AMD EPYC).", "Together these used 2.8 vCPU-hours."]}}